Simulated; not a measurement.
{"formula": "SrRuO3", "space_group": "C222_1", "property": "dielectric response", "method": {"name": "PBEsol+U (U = 3.5 eV on Ru) perturbation theory, at 0 K, in its magnetic order", "program": "dft", "known_error": "In our tests of PBEsol on magnetic insulators, nearly all with a U, the electronic permittivity was typically 17% above the measured one (17 crystals, whose mean errors ran from 5 to 40%), and the static one typically 15% off, mostly too high, and at worst by about 43% (19, many measured at room temperature), but no tested crystal had a moment on a 4d or 5d metal."}, "notes": ["HSE06, or a U, can also open a gap in a crystal that is really a metal, and an insulator's response then doesn't apply to it.", "The indices and the reflectance, at normal incidence, hold well below the gap and above the vibrations, and the polarisability is by Clausius and Mossotti's relation. A single permittivity is a mean over directions, and the single index and the reflectance follow from the mean electronic permittivity. The principal indices are listed lowest first, and the birefringence is their spread.", "Tensors have x along a and y in the plane of a and b, and a Born tensor is that of the atom at its site's listed position, with a row for each direction of the field. An element's sites are numbered in the structure's order.", "The listed frequencies are harmonic, at Γ and transverse, with each degenerate set given once, and a negative one is imaginary. Stability away from Γ wasn't calculated.", "The remaining notes are on the crystal's structure and ground state.", "Without a U, r²SCAN can turn an insulating oxide or halide with moments into a metal.", "r²SCAN can give a metal moments that are too large, or that the real one lacks, and can choose the wrong order."], "caution": "Some of these results are doubtful; see the notes after them.", "values": {"static_permittivity": null, "electronic_permittivity": 9.82, "ionic_permittivity": null, "refractive_index": 3.13, "principal_refractive_indices": [2.982, 3.061, 3.348], "birefringence": 0.365, "reflectance_below_the_gap": 0.267, "electronic_polarisability_Å3_per_formula_unit": 11.3, "static_permittivity_tensor": null, "electronic_permittivity_tensor": [[8.89, 0, 0], [0, 9.37, 0], [0, 0, 11.2]], "born_charges_e": [{"site": "Sr1", "mean": 2.77, "tensor": [[2.95, 0, 0], [0, 2.84, 0.01], [0, 0.07, 2.52]]}, {"site": "Sr2", "mean": 2.63, "tensor": [[2.53, 0, 0.42], [0, 2.75, 0], [0.21, 0, 2.6]]}, {"site": "Ru", "mean": 4.57, "tensor": [[3.89, -0.44, 0.61], [-0.17, 4.49, 0.39], [1.53, 0.16, 5.33]]}, {"site": "O1", "mean": -3.01, "tensor": [[-1.27, 0, 0], [0, -5.5, -2.89], [0, -1.34, -2.25]]}, {"site": "O2", "mean": -2.07, "tensor": [[-1.08, 0, 0.8], [0, -2.11, 0], [0.46, 0, -3.03]]}, {"site": "O3", "mean": -2.5, "tensor": [[-3.08, 0.79, 0.97], [1.91, -1.95, -0.69], [1.66, -0.63, -2.48]]}, {"site": "O4", "mean": -2.22, "tensor": [[-2.37, -0.84, 0.52], [-0.21, -1.52, 1.0], [-0.21, 0.05, -2.78]]}], "infrared_active_frequencies_cm-1": [-46, 76, 77, 78, 80, 82, 106, 123, 131, 137, 145, 145, 149, 185, 191, 198, 199, 223, 231, 247, 265, 269, 284, 300, 327, 334, 349, 365, 369, 373, 390, 393, 426, 442, 517, 521, 524, 554, 572, 577, 629, 630, 679, 707], "permittivity_that_each_adds": null, "other_optical_frequencies_cm-1": [85, 99, 151, 175, 218, 257, 318, 341, 379, 438, 541, 616, 635], "highest_polar_longitudinal_frequency_cm-1": 708}, "structure": {"cell": {"a": 5.597, "b": 9.635, "c": 9.388}, "sites": [["Sr", "4a", 0.0328, 0, 0], ["Sr", "4b", 0, 0.3454, 0.25], ["Ru", "8c", 0.0365, 0.3309, 0.8828], ["O", "4a", 0.5765, 0, 0], ["O", "4b", 0, 0.8308, 0.25], ["O", "8c", 0.1731, 0.2492, 0.4723], ["O", "8c", 0.2368, 0.4104, 0.7231]], "relaxed_in": "r²SCAN", "starting_structure": "a calculated one from the Open Quantum Materials Database"}, "ground_state": {"method": "r²SCAN", "program": "dft", "energy_above_hull_meV_per_atom": 27, "magnetic_order": "antiferromagnetic"}, "notes_on_the_results": {"notes": ["In r²SCAN the gap is under 0.3 eV, so the crystal was relaxed again in PBEsol+U, with a U of 3.5 eV on Ru. These results are for that crystal, and the structure that is given is the one from which it began. The new cell is 0.2% smaller, and its gap on the k-mesh is 0.36 eV.", "The least direct gap is only 0.71 eV in PBEsol+U, whose gaps are usually too narrow, so the electronic permittivity and the figures that follow from it may be too large. In our tests r²SCAN's ε∞ was 7% above measurement in GaAs, but 29% in Cu₂O, whose band edge has d states.", "The static permittivity is too unsure to count as a result. A vibration at Γ is imaginary, at 46i cm⁻¹, so in PBEsol+U the crystal would distort, unless zero-point motion or heat holds it. The ions' response holds only at a minimum. Moving the atoms along the vibration at 46i cm⁻¹ would lower the space group to P2_1. From the electrons and the real vibrations alone, the static permittivity would be 23.4 along a, 25.2 along b and 28.3 along c, with a mean of 25.6.", "The lowest optical vibration's kinetic energy is 53% O, 25% Sr and 22% Ru, and the highest one's 96% O.", "By site, the lowest vibration's kinetic energy is 27% O1, 22% Ru, 19% O3 and 15% Sr1.", "The crystal has no gap in r²SCAN, and a separate run found one of 0.70 eV in HSE06.", "With so narrow a gap the electronic permittivity can be far off.", "The remaining notes are on the crystal's structure and ground state.", "The crystal lies 27 meV per atom above another structure of this formula, one from the Materials Project in space group Pnma.", "The ground state leaves out spin–orbit coupling, which is strong on Ru, and can change or remove the moments, and with them the order and any gap."]}, "run_times": {"this_property": ["PBEsol+U single point, 12 runs (20 atoms, spin-polarised): from 15 s (24 k-points, light settings) to 36 s (48 k-points) on 4 vCPUs (AMD EPYC), summing to 4.9 min.", "PBEsol+U single point, 2 runs (20 atoms, spin-polarised): 21 s (144 k-points) and 31 s (192 k-points) on 16 vCPUs (AMD EPYC).", "PBEsol+U search for the lowest filling of the orbitals, 2 runs (20 atoms, 16 k-points, spin-polarised, light settings): 14 s to 3.5 min each on 4 vCPUs (AMD EPYC).", "PBEsol+U relaxation (20 atoms, 180 k-points, spin-polarised, 7 steps): 59 s on 16 vCPUs (AMD EPYC).", "PBEsol+U single point with band energies, 2 runs (20 atoms, 144 k-points, spin-polarised): 32 s (bands at 44 k-points) and 56 s (bands at 166 k-points) on 16 vCPUs (AMD EPYC).", "PBEsol+U DFPT Γ-point phonons, permittivity and Born charges with their ground state (20 atoms, 144 k-points, 576-point k-mesh for the field's response in a reduced basis, spin-polarised): 39 min on 32 vCPUs (AMD EPYC).", "Together these used 23 vCPU-hours."]}}